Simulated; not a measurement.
{"formula": "Rb2PbZnF6", "space_group": "Fm-3m", "property": "refractive index and optical absorption", "method": {"name": "r²SCAN with spin–orbit coupling, by independent particles, with the shift that would give HSE06's gap without the coupling, and without excitons, local fields or phonons", "program": "dft", "known_error": "In our tests it missed 15 measured gaps of compounds of Tl, Pb or Bi by 0.4 eV on average, mostly too low, and eight refractive indices were 4% too high."}, "notes": ["Each transition is smeared by 0.1 eV, which limits how well an onset is placed.", "In our tests on five halides of Tl or Pb, HSE06's gap with the coupling was 0.4 to 1.0 eV narrower than the measured one.", "The remaining notes are on the crystal's structure and ground state.", "Without spin–orbit coupling, the gap in r²SCAN of a halide of Tl or Pb is typically about 10% too narrow.", "With spin–orbit coupling a gap in r²SCAN is usually too narrow, so it needn't be nearer the real one than the gap without."], "values": {"refractive_index_at_long_wavelengths": 1.61, "electronic_permittivity": 2.58, "refractive_index_at_589_nm": 1.63, "abbe_number": 38, "onset_of_direct_absorption_at_1_per_μm_eV": 5.51, "onset_above_band_gap_eV": 0.43, "onset_of_direct_absorption_at_10_per_μm_eV": 5.51, "direct_absorption_at_589_nm_per_μm": 0, "efficiency_of_an_ideal_solar_cell_0.5_μm_thick_by_direct_absorption_percent": 0.0}, "structure": {"cell": {"a": 8.863}, "sites": [["Rb", "8c", 0.25, 0.25, 0.25], ["Pb", "4a", 0, 0, 0], ["Zn", "4b", 0.5, 0.5, 0.5], ["F", "24e", 0.2711, 0, 0]], "relaxed_in": "r²SCAN", "starting_structure": "a calculated one from the Alexandria database"}, "ground_state": {"method": "r²SCAN", "program": "dft", "energy_above_hull_meV_per_atom": 25, "magnetic_order": "none"}, "notes_on_the_results": {"notes": ["Every transition is moved up by 0.98 eV, which without the coupling would make the least direct gap 6.30 eV, as in HSE06. The coupling narrows r²SCAN's least direct gap by 0.78 eV, to 4.53 eV, which the shift makes 5.51 eV. It narrows r²SCAN's band gap by 0.41 eV, and the same change turns the 5.49 eV in HSE06 into 5.08 eV.", "Up to 13 eV, the mean ε₂, smoothed by 0.1 eV, has 5 peaks, of which the lowest in energy and the most prominent are 2.7 at 5.7 eV, 2.8 at 7.0 eV, 2.6 at 8.0 eV and 1.8 at 9.3 eV.", "Without the coupling, by the same functional and shift, absorption would reach 1 per μm at 6.30 eV, which is 0.81 eV above its band gap of 5.49 eV; the index at 589 nm would be 1.61; the Abbe number would be 43.5; a film's efficiency would be 0.0%."]}, "run_times": {"this_property": ["HSE06 single point with band energies (10 atoms, 3×3×3 k-mesh, bands at 5 k-points): 13 s on 16 vCPUs (Intel Xeon).", "r²SCAN+SOC single point with band energies (10 atoms, 4×4×4 k-mesh, with a search for the band edges over many further k-points): 4 s on 16 vCPUs (Intel Xeon).", "r²SCAN+SOC single point with independent-particle optics (10 atoms, 5×5×5 k-mesh, 30×30×30 k-mesh for the optics, 158 bands): 9.7 min on 16 vCPUs (Intel Xeon).", "r²SCAN single point with independent-particle optics (10 atoms, 5×5×5 k-mesh, 30×30×30 k-mesh for the optics, 79 bands): 87 s on 16 vCPUs (Intel Xeon).", "r²SCAN single point with independent-particle optics (10 atoms, 5×5×5 k-mesh, 79 bands, k·p interpolation between the k-points): 22 s on 4 vCPUs (Intel Xeon).", "Together these used 3.1 vCPU-hours."]}}